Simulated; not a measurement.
{"formula": "Li2Al2SeS3", "space_group": "C2", "property": "band gap under pressure", "method": {"name": "r²SCAN, from cells of slightly less and more volume with the shape and atoms relaxed, at 0 K", "program": "dft", "known_error": "In our tests of r²SCAN on nine mostly stiff crystals without moments, the gap's dE/d ln V was on average 1.0 eV from the measured one and its dE/dP 7 meV per GPa, though a soft crystal's error per GPa can be many times that."}, "notes": ["The remaining notes are on the crystal's structure and ground state.", "The gap in r²SCAN is typically 20 to 30% too narrow, by our tests."], "values": {"gap_slope_with_pressure_meV_per_GPa": -46.2, "gap_slope_with_log_volume_eV": 2.16, "least_direct_gap_slope_with_log_volume_eV": 2.16, "hydrostatic_bulk_modulus_GPa": 46.7}, "structure": {"cell": {"a": 11.726, "b": 5.616, "c": 5.679, "beta": 118.18}, "sites": [["Li", "4c", 0.1315, 0, 0.871], ["Al", "4c", 0.1272, 0.517, 0.3829], ["Se", "2a", 0, 0.2794, 0], ["S", "2b", 0, 0.7362, 0.5], ["S", "4c", 0.25, 0.2644, 0.7189]], "relaxed_in": "r²SCAN", "starting_structure": "a calculated one from the Open Quantum Materials Database"}, "ground_state": {"method": "r²SCAN", "program": "dft", "energy_above_hull_meV_per_atom": 5, "band_gap_eV": 3.84, "magnetic_order": "none"}, "notes_on_the_results": {"notes": ["With 2% less and more volume (steps of 0.02 in ln V), and the shape and atoms relaxed, the pressure changes by +0.98 and −0.89 GPa, which is a bulk modulus of 46.7 GPa. Each 1% of volume changes a by 0.26%, b by 0.38% and c by 0.38%, and the angles too.", "The r²SCAN gap changes by −44 meV when squeezed and by +42 meV when stretched, so dE/d ln V is 2.16 eV and dE/dP is −46.2 meV per GPa.", "The gap stays direct, so the least direct gap has nearly the same slope."]}, "run_times": {"this_property": ["r²SCAN relaxation in a fixed cell, 7 runs (8 atoms, 245 k-points): from 4 s (1 step) to 23 s (4 steps) on 16 vCPUs, summing to 87 s.", "r²SCAN single point with band energies, 3 runs (8 atoms, 60 k-points, bands at 64 k-points): 7 to 11 s each on 4 vCPUs (AMD EPYC), summing to 25 s.", "Together these used 25 vCPU-minutes."]}}